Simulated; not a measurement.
{"formula": "Tl2PbI2Br2", "space_group": "I4/mmm", "property": "effective masses", "method": {"name": "r²SCAN+rVV10 without spin–orbit coupling or phonons, as the bare bands' conductivity masses, averaged over each edge's carriers at 300 K", "program": "The DFT code and BoltzTraP2 26.3.1", "known_error": "Without spin–orbit coupling, masses in compounds of Tl, Pb, Bi, Po or At can be far off, and in our tests on two lead chalcogenides were about four times the measured ones or more."}, "notes": ["A carrier's mass is the harmonic mean over directions.", "The distance to the next band is the least at one k-point, among the states within 0.1 eV of the edge.", "Spin–orbit coupling on its heavy atoms can change the masses markedly.", "Values are capped at 50 mₑ. A heavier mass is only rough, and the interpolation's noise can make it far too light.", "Coordinates of k are in the reciprocal axes of the conventional cell.", "The remaining notes are on the crystal's structure and ground state.", "Without spin–orbit coupling, the gap in r²SCAN+rVV10 of a halide of Tl or Pb is typically about 10% too narrow.", "With spin–orbit coupling a gap in r²SCAN+rVV10 is usually too narrow, so it needn't be nearer the real one than the gap without."], "values": {"electron_mass_mₑ": 0.31, "electron_masses_by_direction_mₑ": {"in the ab plane": 0.21, "along c": "over 50"}, "electron_density_of_states_mass_mₑ": 1.7, "effective_density_of_conduction_states_at_300_K_per_cm3": 5.4e+19, "conduction_bottom_at": "zone-boundary point k = (0.5, 0.5, 0)", "distance_to_the_next_conduction_band_eV": 0.0, "hole_mass_mₑ": 0.3, "hole_masses_by_direction_mₑ": {"in the ab plane": 0.22, "along c": 1.6}, "hole_density_of_states_mass_mₑ": 0.57, "effective_density_of_valence_states_at_300_K_per_cm3": 1.1e+19, "valence_top_at": "zone-boundary point k = (0.5, 0.5, 0)", "distance_to_the_next_valence_band_eV": 0.79}, "structure": {"cell": {"a": 5.782, "c": 17.361}, "sites": [["Tl", "4e", 0, 0, 0.3702], ["Pb", "2a", 0, 0, 0], ["I", "4e", 0, 0, 0.1819], ["Br", "4c", 0, 0.5, 0]], "relaxed_in": "r²SCAN+rVV10", "starting_structure": "a calculated one from the Alexandria database"}, "ground_state": {"method": "r²SCAN+rVV10", "program": "dft", "energy_above_hull_meV_per_atom": 103, "magnetic_order": "none"}, "notes_on_the_results": {"notes": ["Electrons, whose edge lies at the zone-boundary point k = (0.5, 0.5, 0): 0.21 mₑ in the ab plane and 170 along c, with a harmonic mean of 0.31. Their density-of-states mass, with all bands and valleys, is 1.67 mₑ. At the edge's own wavevector, the next band lies 0.02 eV higher. Among the states within 0.1 eV of the edge, that vertical distance falls to zero."]}, "run_times": {"this_property": ["r²SCAN+rVV10 single point with band energies (7 atoms, 32 k-points, bands at 27 k-points): 8 s on 4 vCPUs (Intel Xeon).", "r²SCAN+rVV10 single point with band energies, 5 runs (7 atoms, 32 k-points): from 8 s (bands at 110 k-points) to 26 s (bands at 223 k-points) on 16 vCPUs (Intel Xeon), summing to 88 s.", "BoltzTraP2, band interpolation and Boltzmann transport (7 atoms, 3 bands, 589 irreducible k-points): 15 s on 4 vCPUs (AMD EPYC).", "Together these used 25 vCPU-minutes."]}}